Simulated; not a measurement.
{"material": "W on CdSe(000-1)", "family": "semiconductors under one contact", "design": {"semiconductor": "CdSe", "face": "(000-1)", "contact": "W"}, "name": "W on CdSe(000-1)", "semiconductor": "CdSe", "semiconductor_face": "(000-1)", "contact": "W", "contact_structure": "bcc", "contact_space_group": "Im-3m", "spin": "none, so any magnetic order is left out", "terminating_element": null, "segregated_element": null, "method": "Periodic cells of alternating semiconductor and contact, each with two interfaces and its own orientation of the contact, which takes the strain. The learned potential PET-MAD chose each cell's endings and arrangement. Our DFT code then relaxed all but the semiconductor's middle in r²SCAN (PAW, 480 eV). A barrier joins r²SCAN's Fermi level to the bulk's HSE06 band edges through the electrostatic potential in that middle, with spin–orbit coupling in the valence edge. It is the named face's, and the interface energy is the mean of that face's and the opposite one's. The interface energy is against the bulk semiconductor and the strained contact, whose strain energy is the learned potential's, at the chemical potentials given, which are in the middle of any range that is left free, and against the pure element for any added atoms. That with no reservoir has each cell at the potentials that favour it least, of those that the two crystals allow. A relaxation has settled once its forces are under 0.12 eV/Å and the next step promises under 0.03 eV, or once they are under 0.35 eV/Å and two steps have gained under 0.03 eV.", "check_against_measurements": {"summary": "The calculated electron barriers were compared with 84 published values, for cleanly laid metals and a few silicides on 16 semiconductors, and their difference between two semiconductors under one contact was 0.42 eV off (root mean square), or 0.38 eV without two partly finished cases. Diamond, SiC, GaN and ZnO were then set aside, as their barriers had been 0.6 to 1.2 eV off in separate checks of changing the contact, and on the other eleven it was 0.30 eV off, against 0.58 eV for predicting none, with barriers that were 0.16 eV too low on average, and nearly 0.4 eV on ZnS, ZnTe and CdTe. The difference between two contacts on one III–V crystal was worse than predicting none, and so was that between two nitrides or other such compounds on Si or Ge. On Ge, counting a later comparison, six of the seven contacts that were calculated under 0.35 eV measure 0.49 to 0.60. The ordered alloys, InAs, GaSb, AlSb, AlP, BP, BAs, BeTe, CdSe, the polar faces of CdS, compound contacts on any of these but Si and Ge, hole barriers, interface energies and the effect of changing the face are unchecked.", "properties": {"electron barrier": {"bar": "missed, with an error in a change of 0.42 eV, against a bar of 0.40 and 1.50 for predicting no change, once two partly finished cases are counted", "least_change_taken_as_resolved": "0.45 eV"}}, "failed": {"a barrier's change between two contacts on one III–V crystal": "an error in a change of 0.22 eV, against a bar of 0.40 and 0.17 for predicting no change", "a barrier's change between two nitrides or other such compounds on Si or Ge": "an error in a change of 0.36 eV, against a bar of 0.40 and 0.26 for predicting no change"}}, "notes": ["on this polar face the barrier is rough, as the potential's slope in the semiconductor's middle is followed in a straight line to the face", "every interface is clean and at 0 K; the search lets the outer 3 to 4 Å of each crystal mix, which for a reactive metal can take up most or all of the contact, as that may be only 11 Å thick", "the search is short and can miss the lowest arrangement, and the barriers have no image lowering or band bending", "the k-mesh is shifted to leave out the zone's centre, so states at a band's very edge aren't sampled; a negative barrier means that the Fermi level lies in the band, and its size is rough", "VASP supplied the band edges' small steps from the k-mesh to the true extrema, and the spin–orbit shift", "the search could add or remove outer atoms, so the element that meets the contact needn't be the one that usually ends this face"], "caution": "Some of these results are doubtful; see the notes after them.", "electron_barrier_eV": 0.47, "hole_barrier_eV": 0.95, "hse06_band_gap_eV": 1.41, "interface_energy_J_per_m2": 1.75, "interface_energy_with_no_reservoir_J_per_m2": 2.31, "values_are": "means over the cells", "cells_without_a_result": 0, "barrier_standard_error_eV": 0.08, "barrier_standard_error_is": "from the 0.14 eV by which such a contact's cells usually scatter", "chemical_potentials_against_the_elements_eV": {"Cd": -0.76, "Se": -0.76, "W": 0.0}, "cells": [{"contact_face": "(110)", "contact_strains_percent": [1.8, -3.0], "area_angstrom2": 98.1, "formula": "Cd40Se50W84", "electron_barrier_eV": 0.41, "hole_barrier_eV": 1.01, "interface_energy_J_per_m2": 1.7, "rough_electron_barrier_at_the_opposite_face_eV": -0.82, "depth_of_the_deepest_atom_whose_bonding_differs_from_the_bulks_angstrom": 3.5, "k_mesh": [4, 2, 1], "largest_force_eV_per_angstrom": 0.045, "relaxation_settled": true, "thickest_mixed_layer_angstrom": 0.0, "contact_atoms": 84, "contact_atoms_over_3.6_angstrom_from_the_semiconductors": 56, "structure_from_the_learned_potential": {"lattice_angstrom": [[-4.346, 7.528, 0.0], [-8.692, -7.528, 0.0], [-0.592, 3.479, 39.427]], "species": ["W", "W", "W", "W", "W", "W", "W", "W", "W", "W", "W", "W", "W", "W", "W", "W", "W", "W", "W", "W", "W", "W", "W", "W", "W", "W", "W", "W", "Se", "Se", "Se", "Se", "Se", "Se", "Se", "Se", "Cd", "Cd", "Cd", "Cd", "Cd", "Cd", "Se", "Se", "Se", "Se", "Se", "Se", "Cd", "Cd", "Cd", "Cd", "Cd", "Cd", "Se", "Se", "Se", "Se", "Se", "Se", "Cd", "Cd", "Cd", "Cd", "Cd", "Cd", "Se", "Se", "Se", "Se", "Se", "Se", "Cd", "Cd", "Cd", "Cd", "Cd", "Cd", "Se", "Se", "Se", "Se", "Se", "Se", "Cd", "Cd", "Cd", "Cd", "Cd", "Cd", "Se", "Se", "Se", "Se", "Se", "Se", "Cd", "Cd", "Cd", "Cd", "Cd", "Cd", "Se", "Se", "Se", "Se", "Se", "Se", "Cd", "Cd", "Cd", "Cd", "Se", "Se", "Se", "Se", "Se", "Se", "W", "W", "W", "W", "W", "W", "W", "W", "W", "W", "W", "W", "W", "W", "W", "W", "W", "W", "W", "W", "W", "W", "W", "W", "W", "W", "W", "W", "W", "W", "W", "W", "W", "W", "W", "W", "W", "W", "W", "W", "W", "W", "W", "W", "W", "W", "W", "W", "W", "W", "W", "W", "W", "W", "W", "W"], "cartesian_positions_angstrom": [[-0.654, 1.083, -16.106], [-8.43, 1.656, -16.082], [-3.488, -0.539, -16.077], [-5.606, 3.283, -16.071], [-11.249, -0.002, -16.05], [-9.04, -3.746, -16.048], [-6.534, -4.795, -16.046], [-6.282, -2.126, -16.037], [-8.748, -1.04, -16.034], [-2.822, 4.858, -16.028], [-3.157, 2.168, -16.031], [-8.109, 4.342, -16.02], [-5.936, 0.577, -16.022], [-5.325, 5.929, -16.018], [-2.102, 0.253, -13.898], [-6.922, 2.516, -13.872], [-1.695, 2.869, -13.87], [-7.919, -5.574, -13.862], [-7.393, -0.119, -13.851], [-9.896, 0.766, -13.84], [-4.536, 1.358, -13.827], [-5.148, -4.067, -13.762], [-4.967, -1.392, -13.761], [-6.747, 5.165, -13.763], [-3.93, 6.801, -13.756], [-7.655, -2.845, -13.753], [-10.145, -1.944, -13.752], [-4.177, 4.101, -13.743], [-8.374, 1.668, -12.016], [-0.65, 1.005, -11.995], [-3.508, -0.526, -11.917], [-5.812, 3.65, -11.868], [-6.907, -4.352, -11.881], [-2.438, 4.032, -11.841], [-10.779, -0.465, -11.804], [-6.737, -1.33, -11.79], [-8.649, -0.051, -9.553], [-4.316, -0.048, -9.232], [-6.568, -3.805, -9.172], [-6.464, 3.724, -9.164], [-12.994, 0.137, -9.272], [-10.91, -3.712, -9.128], [-10.765, 1.216, -8.435], [-4.341, -2.573, -8.484], [-8.703, -2.476, -8.463], [-6.505, 1.191, -8.487], [-4.374, 5.146, -8.449], [-2.189, 1.292, -8.442], [-10.865, 1.255, -5.757], [-4.346, -2.509, -5.757], [-8.692, -2.509, -5.757], [-6.519, 1.255, -5.757], [-4.346, 5.018, -5.757], [-2.173, 1.255, -5.757], [-8.692, 0.0, -4.877], [-6.519, 3.764, -4.877], [-6.519, -3.764, -4.877], [-4.346, 0.0, -4.877], [-10.865, -3.764, -4.877], [0.0, 0.0, -4.877], [-8.692, 0.0, -2.212], [-6.519, 3.764, -2.212], [-6.519, -3.764, -2.212], [-4.346, 0.0, -2.212], [-10.865, -3.764, -2.212], [0.0, 0.0, -2.212], [-10.865, 1.255, -1.332], [-4.346, -2.509, -1.332], [-8.692, -2.509, -1.332], [-6.519, 1.255, -1.332], [-4.346, 5.018, -1.332], [-2.173, 1.255, -1.332], [-10.865, 1.255, 1.332], [-4.346, -2.509, 1.332], [-8.692, -2.509, 1.332], [-6.519, 1.255, 1.332], [-4.346, 5.018, 1.332], [-2.173, 1.255, 1.332], [-8.692, 0.0, 2.212], [-6.519, 3.764, 2.212], [-6.519, -3.764, 2.212], [-4.346, 0.0, 2.212], [-10.865, -3.764, 2.212], [0.0, 0.0, 2.212], [-8.692, 0.0, 4.877], [-6.519, 3.764, 4.877], [-6.519, -3.764, 4.877], [-4.346, 0.0, 4.877], [-10.865, -3.764, 4.877], [0.0, 0.0, 4.877], [-10.865, 1.255, 5.757], [-4.346, -2.509, 5.757], [-8.692, -2.509, 5.757], [-6.519, 1.255, 5.757], [-4.346, 5.018, 5.757], [-2.173, 1.255, 5.757], [-10.79, 1.057, 8.354], [-4.26, -2.439, 8.447], [-8.572, -2.545, 8.438], [-6.581, 1.158, 8.442], [-4.29, 4.994, 8.379], [-2.417, 1.161, 8.378], [-8.707, -0.11, 9.344], [-4.468, -0.025, 9.424], [-6.414, -3.957, 9.261], [-8.792, -7.478, 9.278], [-2.151, 3.699, 9.323], [-6.403, 3.909, 9.456], [-6.446, -4.827, 11.734], [-8.875, -6.5, 11.686], [-5.717, 5.223, 11.735], [-2.402, 3.39, 11.869], [-2.814, 0.259, 12.322], [-8.398, 4.095, 12.39], [-8.13, -2.678, 12.377], [-11.085, -1.003, 12.482], [-5.416, 2.156, 12.544], [-8.231, 0.618, 12.574], [-1.567, 1.872, 14.247], [-9.293, 2.437, 14.296], [-9.923, -2.926, 14.288], [-6.548, 4.002, 14.305], [-4.36, 0.31, 14.348], [-12.094, 0.817, 14.307], [-7.181, -1.31, 14.34], [-3.787, 5.613, 14.387], [-7.436, -4.059, 14.406], [-1.849, -0.866, 14.386], [-4.012, 3.019, 14.454], [-4.727, -2.313, 14.491], [-9.655, -0.227, 14.475], [-6.816, 1.333, 14.513], [-8.859, -4.84, 16.563], [-0.475, 0.008, 16.568], [-2.939, 1.085, 16.581], [-8.558, -2.143, 16.588], [-7.928, 3.24, 16.6], [-6.078, -3.22, 16.6], [-3.264, -1.598, 16.607], [-10.724, 1.61, 16.606], [-2.62, 3.773, 16.618], [-11.056, -1.086, 16.629], [-5.761, -0.505, 16.653], [-5.418, 2.177, 16.66], [-5.146, 4.836, 16.643], [-8.245, 0.552, 16.671], [-1.558, 1.882, 18.854], [-3.742, 5.657, 18.864], [-4.04, 2.958, 18.87], [-4.356, 0.275, 18.872], [-1.878, -0.791, 18.861], [-6.535, 4.047, 18.871], [-6.848, 1.359, 18.888], [-7.156, -1.341, 18.871], [-4.673, -2.414, 18.868], [-9.332, 2.432, 18.87], [-9.642, -0.265, 18.875], [-9.947, -2.958, 18.853], [-7.468, -4.029, 18.852], [-12.124, 0.815, 18.858], [-2.963, 1.083, 21.124], [-5.137, 4.849, 21.119], [-5.452, 2.161, 21.136], [-5.761, -0.526, 21.13], [-3.274, -1.601, 21.129], [-7.936, 3.238, 21.128], [-8.242, 0.548, 21.137], [-8.55, -2.148, 21.116], [-6.071, -3.218, 21.122], [-10.729, 1.62, 21.13], [-11.035, -1.067, 21.12], [-2.654, 3.767, 21.12], [-8.858, -4.84, 21.118], [-0.478, 0.007, 21.129]]}, "structure_relaxed_in_r2scan": {"lattice_angstrom": [[-4.346, 7.528, 0.0], [-8.692, -7.528, 0.0], [-0.6, 3.478, 39.43]], "species": ["W", "W", "W", "W", "W", "W", "W", "W", "W", "W", "W", "W", "W", "W", "W", "W", "W", "W", "W", "W", "W", "W", "W", "W", "W", "W", "W", "W", "Se", "Se", "Se", "Se", "Se", "Se", "Se", "Se", "Cd", "Cd", "Cd", "Cd", "Cd", "Cd", "Se", "Se", "Se", "Se", "Se", "Se", "Cd", "Cd", "Cd", "Cd", "Cd", "Cd", "Se", "Se", "Se", "Se", "Se", "Se", "Cd", "Cd", "Cd", "Cd", "Cd", "Cd", "Se", "Se", "Se", "Se", "Se", "Se", "Cd", "Cd", "Cd", "Cd", "Cd", "Cd", "Se", "Se", "Se", "Se", "Se", "Se", "Cd", "Cd", "Cd", "Cd", "Cd", "Cd", "Se", "Se", "Se", "Se", "Se", "Se", "Cd", "Cd", "Cd", "Cd", "Cd", "Cd", "Se", "Se", "Se", "Se", "Se", "Se", "Cd", "Cd", "Cd", "Cd", "Se", "Se", "Se", "Se", "Se", "Se", "W", "W", "W", "W", "W", "W", "W", "W", "W", "W", "W", "W", "W", "W", "W", "W", "W", "W", "W", "W", "W", "W", "W", "W", "W", "W", "W", "W", "W", "W", "W", "W", "W", "W", "W", "W", "W", "W", "W", "W", "W", "W", "W", "W", "W", "W", "W", "W", "W", "W", "W", "W", "W", "W", "W", "W"], "cartesian_positions_angstrom": [[-0.64, 1.09, -16.108], [-8.425, 1.657, -16.086], [-3.476, -0.527, -16.073], [-5.595, 3.277, -16.074], [-11.243, 0.002, -16.043], [-9.037, -3.755, -16.022], [-6.52, -4.792, -16.046], [-6.268, -2.13, -16.037], [-8.731, -1.024, -16.02], [-2.81, 4.859, -16.028], [-3.147, 2.169, -16.017], [-8.09, 4.343, -16.001], [-5.921, 0.575, -16.017], [-5.317, 5.935, -15.997], [-2.074, 0.265, -13.876], [-6.909, 2.509, -13.859], [-1.712, 2.87, -13.858], [-7.909, -5.553, -13.837], [-7.355, -0.113, -13.854], [-9.895, 0.741, -13.824], [-4.52, 1.356, -13.837], [-5.162, -4.066, -13.79], [-4.927, -1.381, -13.758], [-6.737, 5.16, -13.766], [-3.904, 6.797, -13.792], [-7.641, -2.838, -13.759], [-10.133, -1.939, -13.744], [-4.193, 4.096, -13.742], [-8.365, 1.646, -12.027], [-0.628, 1.036, -11.978], [-3.49, -0.497, -11.901], [-5.821, 3.645, -11.842], [-6.876, -4.34, -11.865], [-2.452, 4.037, -11.831], [-10.725, -0.457, -11.748], [-6.689, -1.315, -11.791], [-8.715, -0.101, -9.662], [-4.376, -0.048, -9.25], [-6.586, -3.822, -9.162], [-6.5, 3.692, -9.164], [-12.99, 0.113, -9.309], [-10.921, -3.744, -9.112], [-10.782, 1.2, -8.399], [-4.36, -2.575, -8.458], [-8.719, -2.488, -8.432], [-6.572, 1.158, -8.464], [-4.396, 5.123, -8.429], [-2.204, 1.249, -8.424], [-10.865, 1.255, -5.757], [-4.346, -2.509, -5.757], [-8.692, -2.509, -5.757], [-6.519, 1.255, -5.757], [-4.346, 5.018, -5.757], [-2.173, 1.255, -5.757], [-8.692, 0.0, -4.877], [-6.519, 3.764, -4.877], [-6.519, -3.764, -4.877], [-4.346, 0.0, -4.877], [-10.865, -3.764, -4.877], [0.0, 0.0, -4.877], [-8.692, 0.0, -2.212], [-6.519, 3.764, -2.212], [-6.519, -3.764, -2.212], [-4.346, 0.0, -2.212], [-10.865, -3.764, -2.212], [0.0, 0.0, -2.212], [-10.865, 1.255, -1.332], [-4.346, -2.509, -1.332], [-8.692, -2.509, -1.332], [-6.519, 1.255, -1.332], [-4.346, 5.018, -1.332], [-2.173, 1.255, -1.332], [-10.865, 1.255, 1.332], [-4.346, -2.509, 1.332], [-8.692, -2.509, 1.332], [-6.519, 1.255, 1.332], [-4.346, 5.018, 1.332], [-2.173, 1.255, 1.332], [-8.692, 0.0, 2.212], [-6.519, 3.764, 2.212], [-6.519, -3.764, 2.212], [-4.346, 0.0, 2.212], [-10.865, -3.764, 2.212], [0.0, 0.0, 2.212], [-8.692, 0.0, 4.877], [-6.519, 3.764, 4.877], [-6.519, -3.764, 4.877], [-4.346, 0.0, 4.877], [-10.865, -3.764, 4.877], [0.0, 0.0, 4.877], [-10.865, 1.255, 5.757], [-4.346, -2.509, 5.757], [-8.692, -2.509, 5.757], [-6.519, 1.255, 5.757], [-4.346, 5.018, 5.757], [-2.173, 1.255, 5.757], [-10.823, 1.068, 8.371], [-4.259, -2.44, 8.467], [-8.573, -2.542, 8.474], [-6.584, 1.21, 8.466], [-4.29, 4.992, 8.388], [-2.405, 1.159, 8.4], [-8.712, -0.083, 9.32], [-4.479, -0.018, 9.404], [-6.407, -3.946, 9.252], [-8.802, -7.493, 9.31], [-2.156, 3.701, 9.326], [-6.406, 3.886, 9.435], [-6.409, -4.886, 11.735], [-8.874, -6.426, 11.722], [-5.642, 5.213, 11.765], [-2.394, 3.37, 11.903], [-2.818, 0.222, 12.344], [-8.352, 4.073, 12.387], [-8.135, -2.718, 12.397], [-11.109, -1.001, 12.502], [-5.404, 2.166, 12.552], [-8.221, 0.581, 12.565], [-1.574, 1.868, 14.271], [-9.289, 2.456, 14.299], [-9.933, -2.941, 14.284], [-6.556, 4.019, 14.309], [-4.374, 0.279, 14.353], [-12.104, 0.825, 14.337], [-7.174, -1.327, 14.337], [-3.784, 5.622, 14.42], [-7.432, -4.089, 14.413], [-1.843, -0.86, 14.418], [-4.034, 3.03, 14.482], [-4.73, -2.322, 14.461], [-9.655, -0.208, 14.489], [-6.823, 1.304, 14.515], [-8.867, -4.827, 16.568], [-0.478, 0.013, 16.588], [-2.952, 1.087, 16.595], [-8.557, -2.135, 16.587], [-7.928, 3.234, 16.604], [-6.075, -3.219, 16.59], [-3.27, -1.595, 16.601], [-10.713, 1.604, 16.623], [-2.624, 3.78, 16.639], [-11.06, -1.093, 16.638], [-5.767, -0.504, 16.665], [-5.422, 2.174, 16.667], [-5.151, 4.829, 16.672], [-8.245, 0.55, 16.684], [-1.558, 1.888, 18.877], [-3.743, 5.661, 18.883], [-4.04, 2.956, 18.882], [-4.347, 0.275, 18.878], [-1.882, -0.789, 18.876], [-6.534, 4.052, 18.885], [-6.851, 1.358, 18.894], [-7.153, -1.341, 18.877], [-4.676, -2.416, 18.879], [-9.334, 2.439, 18.88], [-9.644, -0.268, 18.888], [-9.941, -2.954, 18.873], [-7.469, -4.027, 18.86], [-12.123, 0.821, 18.856], [-2.961, 1.086, 21.133], [-5.136, 4.849, 21.113], [-5.443, 2.163, 21.145], [-5.764, -0.522, 21.124], [-3.271, -1.597, 21.147], [-7.933, 3.237, 21.139], [-8.239, 0.554, 21.144], [-8.55, -2.144, 21.134], [-6.066, -3.214, 21.136], [-10.725, 1.624, 21.136], [-11.033, -1.058, 21.126], [-2.651, 3.772, 21.139], [-8.851, -4.844, 21.118], [-0.475, 0.011, 21.147]]}}, {"contact_face": "(110)", "contact_strains_percent": [5.6, -3.0], "area_angstrom2": 65.4, "formula": "Cd27Se33W54", "electron_barrier_eV": 0.4, "hole_barrier_eV": 1.02, "interface_energy_J_per_m2": 1.65, "rough_electron_barrier_at_the_opposite_face_eV": -0.78, "depth_of_the_deepest_atom_whose_bonding_differs_from_the_bulks_angstrom": 3.5, "k_mesh": [4, 4, 1], "largest_force_eV_per_angstrom": 0.102, "relaxation_settled": true, "thickest_mixed_layer_angstrom": 0.0, "contact_atoms": 54, "contact_atoms_over_3.6_angstrom_from_the_semiconductors": 36, "structure_from_the_learned_potential": {"lattice_angstrom": [[6.519, 3.764, 0.0], [-4.346, 7.528, 0.0], [-1.225, 3.371, 39.23]], "species": ["W", "W", "W", "W", "W", "W", "W", "W", "W", "W", "W", "W", "W", "W", "W", "W", "W", "W", "Se", "Se", "Se", "Se", "Se", "Cd", "Cd", "Cd", "Cd", "Se", "Se", "Se", "Se", "Cd", "Cd", "Cd", "Cd", "Se", "Se", "Se", "Se", "Cd", "Cd", "Cd", "Cd", "Se", "Se", "Se", "Se", "Cd", "Cd", "Cd", "Cd", "Se", "Se", "Se", "Se", "Cd", "Cd", "Cd", "Cd", "Se", "Se", "Se", "Se", "Cd", "Cd", "Cd", "Cd", "Se", "Se", "Se", "Se", "Cd", "Cd", "Cd", "Se", "Se", "Se", "Se", "W", "W", "W", "W", "W", "W", "W", "W", "W", "W", "W", "W", "W", "W", "W", "W", "W", "W", "W", "W", "W", "W", "W", "W", "W", "W", "W", "W", "W", "W", "W", "W", "W", "W", "W", "W"], "cartesian_positions_angstrom": [[4.3, 3.463, -16.109], [1.123, 3.883, -16.084], [-3.402, 6.823, -16.072], [1.374, 8.499, -16.036], [2.855, 5.956, -16.034], [-2.025, 4.312, -16.026], [-0.531, 1.787, -16.026], [-1.749, 8.912, -16.013], [-0.27, 6.387, -16.004], [2.706, 3.69, -13.906], [2.956, 8.304, -13.898], [1.586, 10.776, -13.878], [4.414, 5.668, -13.863], [1.258, 6.12, -13.844], [-0.159, 8.79, -13.835], [-0.488, 4.072, -13.838], [1.026, 1.631, -13.803], [-1.824, 6.624, -13.777], [4.278, 3.232, -11.988], [1.107, 3.568, -11.947], [4.254, 7.328, -11.939], [-3.379, 7.42, -11.908], [-0.032, 7.146, -11.908], [-4.299, 7.514, -9.268], [-0.012, 7.553, -9.236], [2.14, 3.791, -9.291], [-2.146, 3.733, -9.226], [2.188, 8.767, -8.477], [2.184, 1.295, -8.448], [4.359, 4.976, -8.484], [-0.015, 5.039, -8.432], [2.173, 8.782, -5.757], [2.173, 1.255, -5.757], [4.346, 5.018, -5.757], [0.0, 5.018, -5.757], [4.346, 7.528, -4.877], [0.0, 7.528, -4.877], [0.0, 0.0, -4.877], [2.173, 3.764, -4.877], [4.346, 7.528, -2.212], [0.0, 7.528, -2.212], [0.0, 0.0, -2.212], [2.173, 3.764, -2.212], [2.173, 8.782, -1.332], [2.173, 1.255, -1.332], [4.346, 5.018, -1.332], [0.0, 5.018, -1.332], [2.173, 8.782, 1.332], [2.173, 1.255, 1.332], [4.346, 5.018, 1.332], [0.0, 5.018, 1.332], [4.346, 7.528, 2.212], [0.0, 7.528, 2.212], [0.0, 0.0, 2.212], [2.173, 3.764, 2.212], [4.346, 7.528, 4.877], [0.0, 7.528, 4.877], [0.0, 0.0, 4.877], [2.173, 3.764, 4.877], [2.173, 8.782, 5.757], [2.173, 1.255, 5.757], [4.346, 5.018, 5.757], [0.0, 5.018, 5.757], [2.11, 8.723, 8.437], [2.296, 1.191, 8.385], [4.358, 4.997, 8.406], [0.022, 5.107, 8.398], [0.024, 7.519, 9.394], [0.045, 0.034, 9.29], [4.377, 7.503, 9.302], [2.146, 3.72, 9.296], [-0.053, 0.95, 11.747], [1.407, 3.511, 11.783], [-1.733, 3.222, 11.825], [1.421, 6.264, 12.351], [4.467, 2.902, 12.359], [-1.575, 8.024, 12.382], [3.156, 9.184, 12.492], [-0.273, 2.651, 14.255], [-0.068, 7.191, 14.257], [2.823, 2.255, 14.265], [3.031, 6.874, 14.281], [-3.166, 7.571, 14.316], [1.475, 9.36, 14.349], [4.517, 4.442, 14.357], [1.402, 4.711, 14.402], [-1.713, 5.103, 14.408], [6.068, 4.122, 16.499], [1.255, 2.418, 16.509], [-1.658, 7.46, 16.512], [3.187, 9.129, 16.518], [2.953, 4.548, 16.522], [1.505, 7.062, 16.522], [0.008, 9.552, 16.524], [4.651, 6.635, 16.526], [-0.163, 4.948, 16.547], [-0.31, 2.65, 18.732], [4.517, 4.327, 18.738], [2.821, 2.235, 18.737], [-1.764, 5.168, 18.746], [3.069, 6.842, 18.731], [1.378, 4.748, 18.746], [-3.216, 7.668, 18.736], [1.613, 9.349, 18.743], [-0.077, 7.259, 18.74], [4.64, 6.631, 20.959], [2.948, 4.53, 20.968], [1.258, 2.449, 20.972], [3.181, 9.146, 20.962], [1.492, 7.046, 20.96], [-0.192, 4.955, 20.962], [6.085, 4.115, 20.965], [0.041, 9.563, 20.97], [-1.648, 7.466, 20.966]]}, "structure_relaxed_in_r2scan": {"lattice_angstrom": [[6.519, 3.764, 0.0], [-4.346, 7.528, 0.0], [-1.21, 3.389, 39.257]], "species": ["W", "W", "W", "W", "W", "W", "W", "W", "W", "W", "W", "W", "W", "W", "W", "W", "W", "W", "Se", "Se", "Se", "Se", "Se", "Cd", "Cd", "Cd", "Cd", "Se", "Se", "Se", "Se", "Cd", "Cd", "Cd", "Cd", "Se", "Se", "Se", "Se", "Cd", "Cd", "Cd", "Cd", "Se", "Se", "Se", "Se", "Cd", "Cd", "Cd", "Cd", "Se", "Se", "Se", "Se", "Cd", "Cd", "Cd", "Cd", "Se", "Se", "Se", "Se", "Cd", "Cd", "Cd", "Cd", "Se", "Se", "Se", "Se", "Cd", "Cd", "Cd", "Se", "Se", "Se", "Se", "W", "W", "W", "W", "W", "W", "W", "W", "W", "W", "W", "W", "W", "W", "W", "W", "W", "W", "W", "W", "W", "W", "W", "W", "W", "W", "W", "W", "W", "W", "W", "W", "W", "W", "W", "W"], "cartesian_positions_angstrom": [[4.297, 3.454, -16.077], [1.127, 3.872, -16.093], [-3.41, 6.803, -16.069], [1.369, 8.481, -16.062], [2.85, 5.944, -16.064], [-2.017, 4.293, -16.055], [-0.54, 1.781, -16.024], [-1.745, 8.89, -16.006], [-0.284, 6.378, -16.029], [2.652, 3.696, -13.895], [2.958, 8.229, -13.963], [1.612, 10.758, -13.879], [4.362, 5.701, -13.841], [1.251, 6.162, -13.89], [-0.128, 8.756, -13.839], [-0.434, 4.043, -13.857], [1.013, 1.615, -13.808], [-1.858, 6.619, -13.735], [4.28, 3.248, -12.009], [1.073, 3.467, -11.912], [4.262, 7.465, -11.943], [-3.375, 7.453, -11.873], [-0.009, 7.085, -11.896], [-4.346, 7.524, -9.3], [-0.034, 7.574, -9.235], [2.164, 3.776, -9.356], [-2.12, 3.774, -9.228], [2.187, 8.78, -8.451], [2.156, 1.298, -8.416], [4.342, 5.006, -8.465], [0.026, 5.052, -8.409], [2.173, 8.782, -5.757], [2.173, 1.255, -5.757], [4.346, 5.018, -5.757], [0.0, 5.018, -5.757], [4.346, 7.528, -4.877], [0.0, 7.528, -4.877], [0.0, 0.0, -4.877], [2.173, 3.764, -4.877], [4.346, 7.528, -2.212], [0.0, 7.528, -2.212], [0.0, 0.0, -2.212], [2.173, 3.764, -2.212], [2.173, 8.782, -1.332], [2.173, 1.255, -1.332], [4.346, 5.018, -1.332], [0.0, 5.018, -1.332], [2.173, 8.782, 1.332], [2.173, 1.255, 1.332], [4.346, 5.018, 1.332], [0.0, 5.018, 1.332], [4.346, 7.528, 2.212], [0.0, 7.528, 2.212], [0.0, 0.0, 2.212], [2.173, 3.764, 2.212], [4.346, 7.528, 4.877], [0.0, 7.528, 4.877], [0.0, 0.0, 4.877], [2.173, 3.764, 4.877], [2.173, 8.782, 5.757], [2.173, 1.255, 5.757], [4.346, 5.018, 5.757], [0.0, 5.018, 5.757], [2.11, 8.727, 8.472], [2.286, 1.2, 8.406], [4.356, 4.997, 8.422], [0.022, 5.093, 8.42], [0.014, 7.512, 9.381], [0.038, 0.03, 9.271], [4.37, 7.498, 9.305], [2.148, 3.721, 9.307], [-0.078, 0.932, 11.768], [1.378, 3.473, 11.816], [-1.7, 3.214, 11.857], [1.409, 6.29, 12.37], [4.505, 2.895, 12.396], [-1.616, 8.06, 12.398], [3.233, 9.194, 12.495], [-0.294, 2.661, 14.294], [-0.102, 7.191, 14.263], [2.851, 2.275, 14.309], [3.024, 6.845, 14.304], [-3.174, 7.628, 14.362], [1.533, 9.379, 14.357], [4.533, 4.435, 14.392], [1.37, 4.715, 14.397], [-1.728, 5.087, 14.441], [6.07, 4.116, 16.535], [1.252, 2.423, 16.54], [-1.652, 7.462, 16.532], [3.198, 9.127, 16.549], [2.958, 4.552, 16.522], [1.514, 7.059, 16.523], [0.026, 9.544, 16.53], [4.658, 6.646, 16.562], [-0.16, 4.96, 16.558], [-0.3, 2.656, 18.753], [4.519, 4.336, 18.764], [2.827, 2.243, 18.75], [-1.752, 5.174, 18.776], [3.078, 6.838, 18.755], [1.381, 4.756, 18.773], [-3.217, 7.672, 18.759], [1.62, 9.346, 18.763], [-0.069, 7.26, 18.758], [4.647, 6.638, 20.994], [2.956, 4.537, 20.986], [1.259, 2.448, 20.992], [3.196, 9.148, 20.982], [1.509, 7.047, 20.987], [-0.182, 4.951, 20.985], [6.095, 4.121, 20.976], [0.05, 9.568, 20.984], [-1.631, 7.475, 20.981]]}}, {"contact_face": "(100)", "contact_strains_percent": [0.8, -3.0], "area_angstrom2": 98.1, "formula": "Cd41Se49W80", "electron_barrier_eV": 0.59, "hole_barrier_eV": 0.82, "interface_energy_J_per_m2": 1.9, "rough_electron_barrier_at_the_opposite_face_eV": -0.23, "depth_of_the_deepest_atom_whose_bonding_differs_from_the_bulks_angstrom": 3.5, "k_mesh": [4, 2, 1], "largest_force_eV_per_angstrom": 0.109, "relaxation_settled": true, "thickest_mixed_layer_angstrom": 0.0, "contact_atoms": 80, "contact_atoms_over_3.6_angstrom_from_the_semiconductors": 43, "structure_from_the_learned_potential": {"lattice_angstrom": [[-4.346, 7.528, 0.0], [-8.692, -7.528, 0.0], [-1.262, -0.734, 38.571]], "species": ["W", "W", "W", "W", "W", "W", "W", "W", "W", "W", "W", "W", "W", "W", "W", "W", "W", "W", "W", "W", "W", "W", "W", "W", "W", "W", "W", "W", "W", "W", "Se", "Se", "Se", "Se", "Se", "Se", "Se", "Se", "Cd", "Cd", "Cd", "Cd", "Cd", "Cd", "Se", "Se", "Se", "Se", "Se", "Se", "Cd", "Cd", "Cd", "Cd", "Cd", "Cd", "Se", "Se", "Se", "Se", "Se", "Se", "Cd", "Cd", "Cd", "Cd", "Cd", "Cd", "Se", "Se", "Se", "Se", "Se", "Se", "Cd", "Cd", "Cd", "Cd", "Cd", "Cd", "Se", "Se", "Se", "Se", "Se", "Se", "Cd", "Cd", "Cd", "Cd", "Cd", "Cd", "Se", "Se", "Se", "Se", "Se", "Se", "Cd", "Cd", "Cd", "Cd", "Cd", "Cd", "Se", "Se", "Se", "Se", "Se", "Se", "Cd", "Cd", "Cd", "Cd", "Cd", "Se", "Se", "Se", "Se", "Se", "W", "W", "W", "W", "W", "W", "W", "W", "W", "W", "W", "W", "W", "W", "W", "W", "W", "W", "W", "W", "W", "W", "W", "W", "W", "W", "W", "W", "W", "W", "W", "W", "W", "W", "W", "W", "W", "W", "W", "W", "W", "W", "W", "W", "W", "W", "W", "W", "W", "W"], "cartesian_positions_angstrom": [[-2.569, 3.552, -16.792], [-0.399, -0.217, -16.794], [-5.615, 4.302, -16.783], [-3.441, 0.537, -16.783], [-8.226, -4.734, -16.748], [-4.312, -2.475, -16.774], [-6.48, 1.293, -16.765], [-10.393, -0.966, -16.743], [-9.533, 2.036, -16.743], [-7.362, -1.723, -16.744], [-5.399, -0.59, -15.198], [-7.572, 3.168, -15.198], [-2.396, -1.369, -15.213], [-6.268, -3.606, -15.161], [-4.547, 2.41, -15.192], [-8.417, 0.176, -15.15], [-3.666, 5.426, -15.16], [-1.496, 1.664, -15.16], [-9.279, -2.83, -15.132], [-11.452, 0.93, -15.125], [-2.617, 3.53, -13.717], [-0.44, -0.235, -13.716], [-3.53, 0.398, -13.602], [-5.787, 4.295, -13.599], [-8.154, -4.684, -13.582], [-10.32, -0.925, -13.564], [-7.181, -1.56, -13.548], [-9.294, 2.111, -13.536], [-4.467, -2.565, -13.503], [-6.295, 1.406, -13.451], [-4.268, 2.559, -12.031], [-6.418, -3.676, -11.983], [-8.629, 0.031, -11.951], [-1.912, -1.094, -11.91], [-5.27, -0.558, -11.924], [-7.476, 3.254, -11.912], [-12.02, 0.612, -11.902], [-9.914, -3.222, -11.835], [-0.072, -0.029, -9.432], [-2.166, 3.76, -9.322], [-6.518, -3.788, -9.234], [-8.777, -0.024, -9.218], [-4.404, -0.011, -9.247], [-6.537, 3.732, -9.236], [-10.932, 1.241, -8.413], [-4.351, -2.516, -8.431], [-8.674, -2.519, -8.397], [-6.576, 1.23, -8.434], [-4.355, 5.008, -8.499], [-2.211, 1.245, -8.498], [-10.865, 1.255, -5.757], [-4.346, -2.509, -5.757], [-8.692, -2.509, -5.757], [-6.519, 1.255, -5.757], [-4.346, 5.018, -5.757], [-2.173, 1.255, -5.757], [-8.692, 0.0, -4.877], [-6.519, 3.764, -4.877], [-6.519, -3.764, -4.877], [-4.346, 0.0, -4.877], [-10.865, -3.764, -4.877], [0.0, 0.0, -4.877], [-8.692, 0.0, -2.212], [-6.519, 3.764, -2.212], [-6.519, -3.764, -2.212], [-4.346, 0.0, -2.212], [-10.865, -3.764, -2.212], [0.0, 0.0, -2.212], [-10.865, 1.255, -1.332], [-4.346, -2.509, -1.332], [-8.692, -2.509, -1.332], [-6.519, 1.255, -1.332], [-4.346, 5.018, -1.332], [-2.173, 1.255, -1.332], [-10.865, 1.255, 1.332], [-4.346, -2.509, 1.332], [-8.692, -2.509, 1.332], [-6.519, 1.255, 1.332], [-4.346, 5.018, 1.332], [-2.173, 1.255, 1.332], [-8.692, 0.0, 2.212], [-6.519, 3.764, 2.212], [-6.519, -3.764, 2.212], [-4.346, 0.0, 2.212], [-10.865, -3.764, 2.212], [0.0, 0.0, 2.212], [-8.692, 0.0, 4.877], [-6.519, 3.764, 4.877], [-6.519, -3.764, 4.877], [-4.346, 0.0, 4.877], [-10.865, -3.764, 4.877], [0.0, 0.0, 4.877], [-10.865, 1.255, 5.757], [-4.346, -2.509, 5.757], [-8.692, -2.509, 5.757], [-6.519, 1.255, 5.757], [-4.346, 5.018, 5.757], [-2.173, 1.255, 5.757], [-10.949, 1.21, 8.52], [-4.294, -2.503, 8.363], [-8.69, -2.524, 8.444], [-6.516, 1.259, 8.362], [-4.177, 5.017, 8.398], [-2.107, 1.388, 8.398], [-10.803, -3.736, 9.399], [-6.461, 3.772, 9.227], [-4.323, 0.019, 9.227], [-6.437, -3.739, 9.33], [-8.65, 0.036, 9.337], [-0.18, -0.101, 9.456], [-1.744, -0.998, 11.722], [-7.637, 0.626, 11.742], [-5.528, -3.183, 11.786], [-7.04, 3.586, 11.794], [-4.781, -0.353, 11.802], [-4.167, 2.615, 12.235], [-8.484, -2.381, 12.22], [-10.65, 1.377, 12.253], [-9.562, -5.539, 12.268], [-11.755, -1.75, 12.248], [-10.395, -3.474, 13.812], [-7.687, -4.42, 13.829], [-9.862, -0.678, 13.824], [-12.582, 0.259, 13.84], [-2.694, 1.049, 13.849], [-4.784, 4.687, 13.85], [-3.587, -2.065, 13.855], [-5.831, 1.663, 13.865], [-6.756, -1.36, 13.88], [-8.896, 2.38, 13.882], [-1.654, -0.949, 15.346], [-5.571, -3.208, 15.363], [-4.707, -0.192, 15.37], [-6.871, 3.561, 15.372], [-7.773, 0.538, 15.403], [-3.816, 2.822, 15.414], [-11.662, -1.714, 15.474], [-8.615, -2.463, 15.482], [-9.494, -5.47, 15.463], [-10.789, 1.309, 15.477], [-12.754, 0.173, 17.024], [-10.578, -3.592, 17.032], [-2.755, 0.917, 17.01], [-4.937, 4.695, 17.011], [-9.699, -0.573, 17.031], [-7.524, -4.337, 17.029], [-5.794, 1.68, 17.006], [-3.617, -2.08, 17.002], [-6.652, -1.328, 17.021], [-8.829, 2.442, 17.021], [-1.665, -0.953, 18.588], [-10.79, 1.307, 18.628], [-9.489, -5.472, 18.625], [-3.839, 2.809, 18.598], [-6.879, 3.566, 18.584], [-5.573, -3.211, 18.594], [-8.614, -2.457, 18.633], [-11.664, -1.707, 18.628], [-4.704, -0.202, 18.584], [-7.746, 0.554, 18.602], [-12.745, 0.177, 20.232], [-8.835, 2.434, 20.202], [-7.534, -4.342, 20.224], [-10.574, -3.586, 20.232], [-4.923, 4.695, 20.216], [-3.619, -2.081, 20.193], [-6.662, -1.328, 20.203], [-9.704, -0.575, 20.223], [-2.748, 0.931, 20.217], [-5.789, 1.685, 20.2]]}, "structure_relaxed_in_r2scan": {"lattice_angstrom": [[-4.346, 7.528, 0.0], [-8.692, -7.528, 0.0], [-1.276, -0.744, 38.587]], "species": ["W", "W", "W", "W", "W", "W", "W", "W", "W", "W", "W", "W", "W", "W", "W", "W", "W", "W", "W", "W", "W", "W", "W", "W", "W", "W", "W", "W", "W", "W", "Se", "Se", "Se", "Se", "Se", "Se", "Se", "Se", "Cd", "Cd", "Cd", "Cd", "Cd", "Cd", "Se", "Se", "Se", "Se", "Se", "Se", "Cd", "Cd", "Cd", "Cd", "Cd", "Cd", "Se", "Se", "Se", "Se", "Se", "Se", "Cd", "Cd", "Cd", "Cd", "Cd", "Cd", "Se", "Se", "Se", "Se", "Se", "Se", "Cd", "Cd", "Cd", "Cd", "Cd", "Cd", "Se", "Se", "Se", "Se", "Se", "Se", "Cd", "Cd", "Cd", "Cd", "Cd", "Cd", "Se", "Se", "Se", "Se", "Se", "Se", "Cd", "Cd", "Cd", "Cd", "Cd", "Cd", "Se", "Se", "Se", "Se", "Se", "Se", "Cd", "Cd", "Cd", "Cd", "Cd", "Se", "Se", "Se", "Se", "Se", "W", "W", "W", "W", "W", "W", "W", "W", "W", "W", "W", "W", "W", "W", "W", "W", "W", "W", "W", "W", "W", "W", "W", "W", "W", "W", "W", "W", "W", "W", "W", "W", "W", "W", "W", "W", "W", "W", "W", "W", "W", "W", "W", "W", "W", "W", "W", "W", "W", "W"], "cartesian_positions_angstrom": [[-2.55, 3.561, -16.826], [-0.384, -0.209, -16.819], [-5.596, 4.312, -16.814], [-3.42, 0.548, -16.814], [-8.212, -4.731, -16.787], [-4.306, -2.47, -16.789], [-6.455, 1.302, -16.79], [-10.378, -0.958, -16.774], [-9.52, 2.04, -16.776], [-7.352, -1.72, -16.772], [-5.38, -0.591, -15.208], [-7.563, 3.179, -15.218], [-2.387, -1.368, -15.218], [-6.274, -3.62, -15.187], [-4.514, 2.432, -15.222], [-8.386, 0.191, -15.166], [-3.648, 5.435, -15.182], [-1.476, 1.667, -15.185], [-9.267, -2.826, -15.174], [-11.434, 0.937, -15.141], [-2.59, 3.53, -13.742], [-0.416, -0.228, -13.753], [-3.518, 0.382, -13.613], [-5.809, 4.3, -13.611], [-8.15, -4.674, -13.584], [-10.307, -0.924, -13.577], [-7.177, -1.512, -13.54], [-9.225, 2.086, -13.538], [-4.536, -2.616, -13.528], [-6.246, 1.433, -13.527], [-4.253, 2.575, -12.059], [-6.455, -3.657, -11.951], [-8.685, -0.008, -11.898], [-1.898, -1.07, -11.937], [-5.279, -0.545, -11.933], [-7.475, 3.251, -11.903], [-12.029, 0.617, -11.915], [-9.949, -3.247, -11.798], [-0.124, -0.051, -9.502], [-2.24, 3.723, -9.37], [-6.543, -3.786, -9.187], [-8.814, -0.043, -9.16], [-4.419, -0.009, -9.274], [-6.546, 3.728, -9.262], [-10.982, 1.227, -8.4], [-4.357, -2.515, -8.42], [-8.729, -2.55, -8.38], [-6.592, 1.226, -8.421], [-4.381, 5.008, -8.479], [-2.23, 1.228, -8.476], [-10.865, 1.255, -5.757], [-4.346, -2.509, -5.757], [-8.692, -2.509, -5.757], [-6.519, 1.255, -5.757], [-4.346, 5.018, -5.757], [-2.173, 1.255, -5.757], [-8.692, 0.0, -4.877], [-6.519, 3.764, -4.877], [-6.519, -3.764, -4.877], [-4.346, 0.0, -4.877], [-10.865, -3.764, -4.877], [0.0, 0.0, -4.877], [-8.692, 0.0, -2.212], [-6.519, 3.764, -2.212], [-6.519, -3.764, -2.212], [-4.346, 0.0, -2.212], [-10.865, -3.764, -2.212], [0.0, 0.0, -2.212], [-10.865, 1.255, -1.332], [-4.346, -2.509, -1.332], [-8.692, -2.509, -1.332], [-6.519, 1.255, -1.332], [-4.346, 5.018, -1.332], [-2.173, 1.255, -1.332], [-10.865, 1.255, 1.332], [-4.346, -2.509, 1.332], [-8.692, -2.509, 1.332], [-6.519, 1.255, 1.332], [-4.346, 5.018, 1.332], [-2.173, 1.255, 1.332], [-8.692, 0.0, 2.212], [-6.519, 3.764, 2.212], [-6.519, -3.764, 2.212], [-4.346, 0.0, 2.212], [-10.865, -3.764, 2.212], [0.0, 0.0, 2.212], [-8.692, 0.0, 4.877], [-6.519, 3.764, 4.877], [-6.519, -3.764, 4.877], [-4.346, 0.0, 4.877], [-10.865, -3.764, 4.877], [0.0, 0.0, 4.877], [-10.865, 1.255, 5.757], [-4.346, -2.509, 5.757], [-8.692, -2.509, 5.757], [-6.519, 1.255, 5.757], [-4.346, 5.018, 5.757], [-2.173, 1.255, 5.757], [-10.957, 1.222, 8.542], [-4.304, -2.5, 8.374], [-8.684, -2.521, 8.474], [-6.532, 1.268, 8.364], [-4.202, 5.017, 8.411], [-2.132, 1.371, 8.414], [-10.816, -3.738, 9.384], [-6.473, 3.77, 9.235], [-4.351, 0.022, 9.231], [-6.437, -3.736, 9.358], [-8.658, 0.044, 9.342], [-0.17, -0.09, 9.434], [-1.741, -1.001, 11.767], [-7.602, 0.644, 11.74], [-5.496, -3.177, 11.835], [-7.01, 3.613, 11.844], [-4.734, -0.346, 11.85], [-4.239, 2.569, 12.232], [-8.432, -2.338, 12.204], [-10.605, 1.4, 12.26], [-9.594, -5.56, 12.21], [-11.792, -1.759, 12.23], [-10.328, -3.454, 13.856], [-7.743, -4.447, 13.856], [-9.907, -0.715, 13.867], [-12.56, 0.298, 13.832], [-2.676, 1.064, 13.842], [-4.784, 4.678, 13.854], [-3.588, -2.068, 13.877], [-5.861, 1.64, 13.878], [-6.727, -1.334, 13.897], [-8.849, 2.388, 13.91], [-1.655, -0.95, 15.342], [-5.562, -3.203, 15.375], [-4.695, -0.194, 15.368], [-6.865, 3.563, 15.377], [-7.773, 0.532, 15.424], [-3.8, 2.828, 15.411], [-11.663, -1.716, 15.471], [-8.603, -2.456, 15.491], [-9.485, -5.465, 15.476], [-10.782, 1.312, 15.454], [-12.752, 0.174, 17.028], [-10.571, -3.59, 17.032], [-2.755, 0.918, 17.029], [-4.935, 4.69, 17.034], [-9.7, -0.57, 17.044], [-7.512, -4.339, 17.033], [-5.781, 1.684, 17.004], [-3.612, -2.082, 17.015], [-6.648, -1.329, 17.042], [-8.825, 2.443, 17.041], [-1.664, -0.955, 18.583], [-10.787, 1.302, 18.621], [-9.481, -5.473, 18.626], [-3.834, 2.809, 18.589], [-6.876, 3.565, 18.587], [-5.57, -3.212, 18.601], [-8.614, -2.456, 18.634], [-11.66, -1.702, 18.626], [-4.702, -0.204, 18.583], [-7.742, 0.553, 18.607], [-12.736, 0.176, 20.231], [-8.833, 2.434, 20.21], [-7.533, -4.344, 20.222], [-10.569, -3.585, 20.221], [-4.921, 4.693, 20.216], [-3.62, -2.085, 20.2], [-6.657, -1.332, 20.212], [-9.692, -0.574, 20.221], [-2.743, 0.93, 20.216], [-5.78, 1.685, 20.202]]}}], "notes_on_the_results": {"notes": ["in cells 1, 2 and 3 the two interfaces together are rich in the semiconductor's anions, as the search could choose among a face's endings and add atoms; a real contact with fewer to draw on could have another barrier", "the search could add or remove atoms at the chemical potentials given, as if from a reservoir, and the interface energy includes what that gained; had the two crystals been their only source, with pure elements left over, the same cells would give 2.31 J/m², or less if those elements reacted in turn", "the calculated gap is 0.2 to 0.4 eV narrower than the measured one"]}, "run_times": ["structure search with the learned potential PET-MAD, 4 runs (114 to 180 atoms): 519 to 845 s each on 16 vCPUs (AMD EPYC, Intel Xeon).", "r²SCAN relaxation in our DFT code, 2 runs (170 to 174 atoms): 405 to 616 s each on 60 vCPUs (Intel Xeon).", "r²SCAN single point in our DFT code (174 atoms): 650 s on 60 vCPUs (AMD EPYC).", "r²SCAN relaxation in our DFT code (114 atoms): 390 s on 16 vCPUs (AMD EPYC).", "r²SCAN single point in our DFT code (114 atoms): 261 s on 16 vCPUs (AMD EPYC).", "r²SCAN single point in our DFT code (170 atoms): 251 s on 60 vCPUs (AMD EPYC)."]}